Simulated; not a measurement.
{"formula": "Cs4SmTb3Se8", "space_group": "R-3m", "property": "refractive index and optical absorption", "method": {"name": "r²SCAN+rVV10 by independent particles, moved to HSE06's gap, without excitons, local fields, phonons or spin–orbit coupling", "program": "our DFT code", "known_error": "We have no test with 4f electrons held in the core, and in our tests on 54 other crystals with direct gaps over 1.2 eV, it missed the refractive index measured below the gap by 3% on average."}, "notes": ["The 4f electrons of Sm and Tb are held in the core, so every transition from or to them is missing, and the real crystal can absorb light below these onsets.", "The onsets share the error of HSE06's gap. In our tests on six semiconductors with 4f electrons in the core, HSE06's gap was narrower than the measured one, mostly an edge of absorption, by 0.35 eV on average and by up to 0.6.", "The remaining notes are on the crystal's structure and ground state.", "Sm and Tb are calculated as trivalent, with their 4f electrons held in the core, so those moments and levels are left out. Their PAW files are pslibrary's, regenerated with an added f projector that was set by agreement with VASP.", "Sm's empty 4f level may really lie below the conduction band, and narrow the gap.", "The gap in r²SCAN+rVV10 is usually too narrow, unless a real 4f level lies inside it."], "structure": {"cell": {"a": 8.477, "c": 24.963}, "sites": [["Cs", "3a", 0, 0, 0], ["Cs", "9e", 0.5, 0, 0], ["Sm", "3b", 0, 0, 0.5], ["Tb", "9d", 0.5, 0, 0.5], ["Se", "6c", 0, 0, 0.229], ["Se", "18h", 0.1649, 0.8351, 0.1039]], "relaxed_in": "r²SCAN+rVV10", "starting_structure": "a calculated one from the Alexandria database"}, "values": {"refractive_index_at_long_wavelengths": 2.29, "electronic_permittivity": 5.26, "refractive_index_at_589_nm": 2.45, "refractive_index_at_589_nm_by_polarisation": {"across c": 2.48, "along c": 2.37}, "birefringence_at_long_wavelengths": 0.077, "birefringence_at_589_nm": 0.111, "abbe_number": null, "onset_of_direct_absorption_at_1_per_μm_eV": 3.19, "onset_above_band_gap_eV": 0.64, "onset_of_direct_absorption_at_10_per_μm_eV": 3.3, "direct_absorption_at_589_nm_per_μm": 0, "efficiency_of_an_ideal_solar_cell_0.5_μm_thick_by_direct_absorption_percent": 2.4}, "ground_state": {"method": "r²SCAN+rVV10", "program": "our DFT code", "energy_above_hull_meV_per_atom": 3, "magnetic_order_without_4f_moments": "none"}, "notes_on_the_results": {"notes": ["Every transition is moved up by 0.48 eV, which makes the least direct gap 2.55 eV, as in HSE06. That is also its band gap. The calculated cell is nearly 4 copies of a smaller one, whose bands it folds together, so the least direct gap here may be an indirect gap of that smaller cell.", "The transition across r²SCAN+rVV10's least direct gap, at Γ in this cell's folded zone, is forbidden or nearly so: its Kane energy 2|p|²/m is under 0.01 eV. The first transition at that point whose mean Kane energy is 1 eV or more lies 0.65 eV higher.", "Direct absorption that is under 1 per μm, but can still matter in a thick piece, begins at the least direct gap of 2.55 eV.", "Up to 10 eV, the mean ε₂, smoothed by 0.1 eV, has peaks of 7.1 at 4.0 eV and 9.0 at 7.0 eV.", "The mean index rises by 0.1429 from 656 to 486 nm, for an Abbe number of 10.1, which doesn't count, since the crystal absorbs at or near those wavelengths.", "Sunlight (AM1.5G) offers 5.6 mA/cm² above the band gap of 2.55 eV, of which a film 500 nm thick on a mirror, with no reflection at its front, absorbs 1.2. With only the radiative loss of a perfect absorber with that gap, a film's efficiency would be 2.4%."]}, "run_times": {"this_property": ["Our DFT code, HSE06 single point with band energies (16 atoms, 25 k-points, bands at 2 k-points): 4.6 min on 16 vCPUs (Intel Xeon).", "Our DFT code, r²SCAN+rVV10 single point with independent-particle optics (16 atoms, 50 k-points, 214 bands, k·p interpolation between the k-points): 2.3 min on 4 vCPUs (Intel Xeon).", "Our DFT code, r²SCAN+rVV10 single point with independent-particle optics (16 atoms, 50 k-points, 1 k-point for the optics, 52 empty bands): 72 s on 4 vCPUs (Intel Xeon).", "Together these used 88 vCPU-minutes."]}}